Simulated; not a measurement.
{"formula": "AuIn6Bi2", "space_group": "P2/m", "property": "optical response and colour of a metal", "method": {"name": "r²SCAN+rVV10", "program": "dft", "known_error": "In our tests on 21 metals, its reflectance near 633 nm missed the measured one by 4 percentage points in the median, but by 19 to 28 in copper, TiN and AuAl₂, and in an earlier test by 38 in VN."}, "notes": ["The spectrum is that of independent particles, without local fields or spin–orbit coupling. The free electrons' damping isn't calculated, but taken as 0.1 eV. The transitions between bands are smeared by 0.1 eV, and their lifetimes, which would smooth peaks and dips, are left out.", "A reflectance is a flat surface's at normal incidence, and the colour is that of its mirror reflection in daylight. They and ε are means over polarisations. The film is free-standing and has that mean ε, and the sunlight is AM1.5G. The sphere is far smaller than the wavelength, and a value for a range is a mean over photon energy.", "The lowest plasmon is taken as the first energy at which ε₁ rises through zero with an ε₂ under 2, or under 5 if that zero is sharp. The strongest peak of energy loss can lie far higher. Over 8 eV ε₁ often grazes zero, so the plasmon can be many eV wide, and another zero could have counted. Its energy hasn't been tested against measurement."], "values": {"unscreened_plasma_energy_of_free_electrons_eV": 4.44, "least_unscreened_plasma_energy_over_polarisations_eV": 3.59, "polarisation_of_plasmon_and_onset": "in the direction in which the crystal conducts best", "lowest_plasmon_eV": 11.02, "interband_onset_eV": null, "reflectance_percent": {"450 nm": 68, "550 nm": 68, "633 nm": 69, "650 nm": 69}, "permittivity_at_633_nm": {"ε1": -15, "ε2": 32}, "interband_ε2": {"0.5 eV": 74, "0.75 eV": 67, "1 eV": 53, "1.25 eV": 46, "1.5 eV": 40, "2 eV": 30, "3 eV": 14, "5 eV": 3.2}, "plasmonic_quality_−ε1/ε2_at_633_nm": 0.46, "colour_CIELAB": {"L*": 86, "a*": 1, "b*": 0, "C*": 1}, "sunlight_absorbed_by_an_opaque_piece_percent": 31, "daylight_through_a_10_nm_film_percent": 15, "width_of_hyperbolic_range_eV": 0.0, "absorption_of_a_small_sphere_in_water_um2_per_um3": {"400 to 700 nm": 10, "700 to 1350 nm": 3.2}, "mean_interband_ε2_from_800_to_2500_nm": 55}, "structure": {"cell": {"a": 7.64, "b": 4.605, "c": 8.473, "beta": 120.44}, "sites": [["Au", "1a", 0, 0, 0], ["In", "2m", 0.281, 0, 0.8742], ["In", "2m", 0.3963, 0, 0.2991], ["In", "2n", 0.0475, 0.5, 0.2199], ["Bi", "2n", 0.2981, 0.5, 0.6378]], "relaxed_in": "r²SCAN+rVV10", "starting_structure": "a calculated one from the Alexandria database"}, "ground_state": {"method": "r²SCAN+rVV10", "program": "dft", "energy_above_hull_meV_per_atom": 73, "magnetic_order": "none"}, "notes_on_the_results": {"notes": ["The free electrons' plasma energy is 4.44 eV (5.5 at 20° from c, 4.0 along b and 3.6 at 50° from a). The plasmon is given for light polarised in the direction in which the crystal conducts best. With the transitions between bands, the lowest plasmon lies at 11.02 eV, where that polarisation's ε₁ rises through zero and ε₂, with the free electrons' part, is 0.48.", "For light polarised in the direction in which the crystal conducts best, the ε₂ of the transitions between bands is already over 1 at 0.3 eV, the lowest energy that is looked at, so no onset is given. A clear window, in which it stays under 1 just above the plasmon, is looked for only where the plasmon lies under 5 eV.", "At 633 nm, by axis, ε is −28 + 35i at 27° from a, −9.5 + 32i at 57° from c and −6.5 + 29i along b. Depending on the polarisation, the reflectance runs from 64 to 77%, a contrast of 14 points by the unrounded values.", "The absorption of a small sphere of it in water has no strong, clear peak between 0.5 and 5 eV, but rises to 117 μm² per μm³ by 5 eV. The sphere's plasmon needs ε₁ near −3.5 and a small ε₂.", "From 1.11 eV to 1.66 eV, ε₁ is negative for one polarisation and positive for another, and that is the widest of several such stretches. But to count as hyperbolic it has to be larger in size than ε₂ in both, and no such range is 0.05 eV wide. Within that stretch it comes nearest at 1.36 eV, where ε is −20 + 58i at 20° from c and 3.6 + 37i at 50° from a."]}, "run_times": {"this_property": ["r²SCAN+rVV10 single point with independent-particle optics (9 atoms, 240 k-points, 120-point k-mesh for the optics, 135 bands, k·p interpolation between the k-points): 46 s on 16 vCPUs (AMD EPYC)."]}}